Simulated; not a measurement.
{"formula": "NiCo2O6", "space_group": "Cmce", "property": "dielectric response", "method": {"name": "r²SCAN+U+rVV10 (U = 2.4 eV on Ni and 2.3 eV on Co) finite displacements for the vibrations and the Born charges, by forces and Berry phases, and HSE06 perturbation theory for the electronic permittivity, at 0 K, in its magnetic order", "program": "dft", "known_error": "In our tests of this method on magnetic insulators in which HSE06 gave a value, most of them with a U, the electronic permittivity was typically 5% from the measured one (12 crystals, whose mean errors reached 10%), and the static one typically 7% (15, many measured at room temperature, whose mean errors reached 21%), but no tested crystal was made of layers or chains."}, "notes": ["Perturbation theory here doesn't take r²SCAN with spin, so the electronic permittivity is HSE06's, on the same structure.", "The indices and the reflectance, at normal incidence, hold well below the gap and above the vibrations, and the polarisability is by Clausius and Mossotti's relation. A single permittivity is a mean over directions, and the single index and the reflectance follow from the mean electronic permittivity. The principal indices are listed lowest first, and the birefringence is their spread.", "Tensors have x along a and y in the plane of a and b, and a Born tensor is that of the atom at its site's listed position, with a row for each direction of the field. An element's sites are numbered in the structure's order.", "The listed frequencies are harmonic, at Γ and transverse, with each degenerate set given once, and a negative one is imaginary. Stability away from Γ wasn't calculated.", "The remaining notes are on the crystal's structure and ground state.", "In our tests on oxides, the gap in r²SCAN with a U missed measured ones by 0.5 eV on average, and was about as often too wide as too narrow.", "r²SCAN+U+rVV10 can choose the wrong magnetic order, or give one to a crystal that really has none."], "caution": "Some of these results are doubtful; see the notes after them.", "values": {"static_permittivity": null, "electronic_permittivity": 8.31, "ionic_permittivity": null, "refractive_index": 2.88, "principal_refractive_indices": [1.805, 3.27, 3.315], "birefringence": 1.51, "reflectance_below_the_gap": 0.235, "electronic_polarisability_Å3_per_formula_unit": 15.1, "static_permittivity_tensor": null, "electronic_permittivity_tensor": [[11.0, 0, 0], [0, 10.7, 0], [0, 0, 3.26]], "born_charges_e": [{"site": "Ni", "mean": 2.97, "tensor": [[4.21, 0, 0], [0, 4.15, 0], [0, 0.05, 0.56]]}, {"site": "Co", "mean": 3.66, "tensor": [[4.96, 0, 0], [0, 4.94, -0.01], [0, 0.02, 1.07]]}, {"site": "O1", "mean": -1.71, "tensor": [[-2.4, 0, 0], [0, -2.28, -0.03], [0, 0.05, -0.44]]}, {"site": "O2", "mean": -1.72, "tensor": [[-2.33, 0.04, 0], [0.05, -2.37, 0.04], [0.03, 0.01, -0.45]]}], "infrared_active_frequencies_cm-1": [-28, 76, 248, 250, 403, 404, 407, 466, 476, 476, 515, 521, 574, 579, 583, 602, 603, 605, 623, 631, 650], "permittivity_that_each_adds": null, "other_optical_frequencies_cm-1": [49, 219, 221, 404, 405, 405, 405, 408, 469, 490, 495, 499, 499, 502, 502, 539, 540, 541, 544, 583, 587, 588, 591, 594, 597, 600, 610, 623, 628, 629], "highest_polar_longitudinal_frequency_cm-1": 726}, "structure": {"cell": {"a": 8.4, "b": 4.828, "c": 8.818}, "sites": [["Ni", "4a", 0, 0, 0], ["Co", "8d", 0.3334, 0, 0], ["O", "8f", 0, 0.1674, 0.3944], ["O", "16g", 0.166, 0.1657, 0.1057]], "relaxed_in": "r²SCAN+U+rVV10 (U = 2.4 eV on Ni and 2.3 eV on Co)", "starting_structure": "a calculated one from the Materials Project"}, "ground_state": {"method": "r²SCAN+U+rVV10", "program": "dft", "energy_above_hull_meV_per_atom": 188, "magnetic_order": "antiferromagnetic"}, "notes_on_the_results": {"notes": ["Light that passes straight through the layers has indices of 3.270 and 3.315, which differ by 0.045.", "The static permittivity is too unsure to count as a result. A vibration at Γ is imaginary, at 28i cm⁻¹, so in r²SCAN+U+rVV10 the crystal would distort, unless zero-point motion or heat holds it. The ions' response holds only at a minimum. Moving the atoms along the vibration at 28i cm⁻¹ would lower the space group to Cmc2_1. From the electrons and the real vibrations alone, the static permittivity would be 15.9 along a, 15.6 along b and 3.47 along c, with a mean of 11.6.", "The lowest optical vibration's kinetic energy is 43% Co, 36% O and 21% Ni, and the highest one's 65% O, 22% Ni and 13% Co.", "By site, the lowest vibration's kinetic energy is 43% Co, 24% O2, 21% Ni and 12% O1.", "Where the gap without exact exchange is narrow or closed, as it is here, HSE06's electronic permittivity can be far off.", "The structure's symmetry forbids piezoelectricity.", "For comparison, the crystal was relaxed again and calculated wholly in PBEsol, with a U of 3.32 eV on Co and 6.2 eV on Ni, without dispersion forces. Its volume there is 13.0% larger. Its gap on the k-mesh is then 1.11 eV. That gives a mean electronic permittivity of 8.59 and no firm static one, with the lowest vibration at 8i cm⁻¹. That relaxation, and any run in PBEsol with phonons or Berry phases, count in this record's times, but not in its values."]}, "run_times": {"this_property": ["r²SCAN+U+rVV10 finite-difference Γ-point phonons with their ground state, 2 runs (18 atoms, spin-polarised): 17 min (144 k-points) and 62 min (500 k-points) on 16 vCPUs (Intel Xeon).", "r²SCAN+U+rVV10 single point with Berry-phase polarisation, 16 runs (18 atoms, 320 k-points, spin-polarised): 46 s to 2.2 min each on 16 vCPUs, summing to 26 min.", "HSE06 single point (18 atoms, 48 k-points, spin-polarised): 6.7 min on 16 vCPUs (Intel Xeon).", "HSE06 DFPT permittivity and Born charges with their ground state (18 atoms, 48 k-points, further k-points of its own for the field's response, spin-polarised): 12 min on 32 vCPUs (Intel Xeon).", "PBEsol+U single point, 4 runs (18 atoms, spin-polarised): from 11 s to 15 s (both of those: 48 k-points) on 4 vCPUs (AMD EPYC), summing to 49 s.", "PBEsol+U search for the lowest filling of the orbitals, 2 runs (18 atoms, 18 k-points, spin-polarised, light settings): 20 to 60 s each on 4 vCPUs (AMD EPYC).", "PBEsol+U relaxation, 3 runs (18 atoms, spin-polarised): from 17 s (108 k-points, 2 steps) to 31 s (108 k-points, 9 steps) on 16 vCPUs (AMD EPYC), summing to 73 s.", "PBEsol+U single point with band energies, 2 runs (18 atoms, 240 k-points, spin-polarised): 18 s (bands at 21 k-points) and 26 s (bands at 77 k-points) on 16 vCPUs (AMD EPYC).", "PBEsol+U DFPT Γ-point phonons, permittivity and Born charges with their ground state (18 atoms, 120 k-points, further k-points of its own for the field's response, spin-polarised): 6.6 min on 16 vCPUs (Intel Xeon).", "PBEsol+U DFPT Γ-point phonons with their ground state (18 atoms, 500 k-points, spin-polarised): 20 min on 16 vCPUs (Intel Xeon).", "Together these used 44 vCPU-hours."]}}